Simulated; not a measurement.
{"series": "abstraction by a radical, as the face changes (reaction: H(g) + F* → HF(g); crystal: Ge; cover of the other sites: F; at a surface Ge atom)", "what_changes": "the face", "about": "These values are gathered from the members' own records, and the series may have further members that aren't given here. A pair of members is compared in the methods that have both. The methods disagree on it if two put it in opposite orders, each by more than any stated margin, and it's otherwise too close to tell if one is within that margin. Signs are counted likewise. A percentage is null where the mean size is within the margin. Agreement between methods doesn't show that they're right.", "quantities": [{"quantity": "the reaction energy, in eV", "methods_and_checks": [{"for": ["(001)-2×1"], "about": "Plane-wave PAW DFT on slabs in the DFT code, with no zero-point terms. A learned potential proposed the structures, r²SCAN+rVV10 converged them, and any other method is a single point on those. This sort of step missed our check against measurements. Against 3 measured activation energies for an H atom to take hydrogen from silicon or diamond, with zero-point terms added and the lowest of our mechanisms for each, r²SCAN+rVV10 was off by 0.15 eV on average (131% of their mean size), and too low in each. Most of that error is diamond's, as silicon has almost no barrier. RPBE has no dispersion term, so can put a state that dispersion binds, as it does a large adsorbed molecule, far too high. The methods' agreement is therefore also counted without it."}, {"for": ["(111)"], "about": "Plane-wave PAW DFT on slabs in the DFT code, with no zero-point terms. A learned potential proposed the structures, r²SCAN+rVV10 converged them, and any other method is a single point on those. This sort of step missed our check against measurements. Against 3 measured activation energies for an H atom to take hydrogen from silicon or diamond, with zero-point terms added and the lowest of our mechanisms for each, r²SCAN+rVV10 was off by 0.15 eV on average (131% of their mean size), and too low in each. Most of that error is diamond's, as silicon has almost no barrier. RPBE has no dispersion term, so can put a state that dispersion binds, as it does a large adsorbed molecule, far too high. The methods' agreement is therefore also counted without it. A value “on a cluster” is a hybrid's on the slab, corrected to the named method on a cluster that is cut from it, and so isn't independent of that hybrid's."}], "members": [{"member": "(001)-2×1", "r²SCAN+rVV10": -1.33, "HSE06-D3(BJ)": -1.43, "rev-vdW-DF2": -1.55, "RPBE": -1.55}, {"member": "(111)", "note": "Its radical was aimed by rule.", "r²SCAN+rVV10": -1.33, "CCSD(T) on a cluster": -1.44, "HSE06-D3(BJ)": -1.43, "rev-vdW-DF2": -1.55, "RPBE": -1.57, "ωB97M-V on a cluster": -1.4}], "agreement": {"margin": 0.03, "all methods but RPBE and CCSD(T) on a cluster and ωB97M-V on a cluster": {"on_each_member's_sign": {"agree": 2, "disagree": 0}, "on_each_pair's_order": {"agree": 0, "disagree": 0, "too_close_to_tell": 1}}, "all methods": {"on_each_member's_sign": {"agree": 2, "disagree": 0}, "on_each_pair's_order": {"agree": 0, "disagree": 0, "too_close_to_tell": 1}}, "HSE06-D3(BJ) against r²SCAN+rVV10": {"on_each_member's_sign": {"agree": 2, "disagree": 0}, "on_each_pair's_order": {"agree": 0, "disagree": 0, "too_close_to_tell": 1}, "mean_difference": -0.1, "mean_absolute_difference_as_percent_of_the_mean_size": 7.5, "mean_absolute_difference_in_changes_between_members_as_percent_of_their_mean_size": null}, "rev-vdW-DF2 against r²SCAN+rVV10": {"on_each_member's_sign": {"agree": 2, "disagree": 0}, "on_each_pair's_order": {"agree": 0, "disagree": 0, "too_close_to_tell": 1}, "mean_difference": -0.22, "mean_absolute_difference_as_percent_of_the_mean_size": 16.5, "mean_absolute_difference_in_changes_between_members_as_percent_of_their_mean_size": null}, "RPBE against r²SCAN+rVV10": {"on_each_member's_sign": {"agree": 2, "disagree": 0}, "on_each_pair's_order": {"agree": 0, "disagree": 0, "too_close_to_tell": 1}, "mean_difference": -0.23, "mean_absolute_difference_as_percent_of_the_mean_size": 17.3, "mean_absolute_difference_in_changes_between_members_as_percent_of_their_mean_size": null}}}]}